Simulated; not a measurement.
{"formula": "HfMn2Al10", "space_group": "Cmcm", "property": "orbital make-up of the electronic states", "method": {"name": "r²SCAN, with Löwdin's projections of the states", "program": "our DFT code", "known_error": "In our tests on 61 crystals, our DFT code and VASP agreed within 0.05 eV on a centre and 1 point on a share nine times in ten, but another choice of orbitals often changes a share by 10 to 60% of itself, and typically moves a centre by 0.1 eV, or by 0.3 for an early metal's d and 0.7 for a metal's p."}, "notes": ["Our DFT code projects the states on free atoms' orbitals, made orthogonal by Löwdin's method, and our own script averages over energy, so counts and shares are approximate.", "A shell's centre is the mean energy of the middle 80% of its filled states, over all its element's atoms, and its marks are the means around their 10% and 90% points. Its count includes its share of the bonds, so a formally empty shell has one too.", "Energies are from the Fermi level, and states are counted down to −12 eV, or −17 for Hf 5d and Al 3p. A shell may have gaps between its marks, so its centre is a mean and needn't be a level. Weight in a distant band can pull a mark far out, and the centre too.", "Densities of states are of both spins, and are converged to about 5%, except beside narrow peaks and in dips. Those at the Fermi level are averaged over about 0.1 eV, so beside a steep edge they take in its tail.", "The rest of the states lies in shells that aren't named, such as most elements' outer s, or in no orbital, as between the atoms. Most metals' empty p shells aren't projected on, so their neighbours' counts and shares take in part of that weight.", "These states are calculated without spin–orbit coupling, which would split Hf 5d.", "The remaining notes are on the crystal's structure and ground state.", "r²SCAN can give a metal moments that are too large, or that the real one lacks, and can choose the wrong order."], "structure": {"cell": {"a": 8.878, "b": 10.101, "c": 8.895}, "sites": [["Hf", "4c", 0, 0.1369, 0.25], ["Mn", "8d", 0.25, 0.25, 0], ["Al", "8e", 0.2288, 0, 0], ["Al", "8f", 0, 0.1444, 0.5952], ["Al", "8f", 0, 0.3718, 0.0405], ["Al", "8g", 0.1549, 0.6308, 0.25], ["Al", "8g", 0.2224, 0.3628, 0.25]], "relaxed_in": "r²SCAN", "starting_structure": "a calculated one from the Alexandria database"}, "values": {"filled_shells": {"Hf 5d": {"electrons_per_atom": 3.1, "centre_eV": -2.39, "lower_mark_eV": -5.9, "upper_mark_eV": -0.4}, "Mn 3d": {"electrons_per_atom": 6.1, "centre_eV": -2.09, "lower_mark_eV": -4.1, "upper_mark_eV": -0.6}, "Al 3p": {"electrons_per_atom": 2.2, "centre_eV": -4.18, "lower_mark_eV": -8.5, "upper_mark_eV": -1.0}}, "states_at_the_fermi_level_per_eV_per_atom": 0.48, "mean_states_per_eV_per_atom_in_ranges_from_the_fermi_level": {"−1.5 to 0 eV": 0.5, "−0.3 to 0 eV": 0.43, "0 to 0.3 eV": 0.48, "0 to 1.5 eV": 0.43}, "shares_at_the_fermi_level_percent": {"Mn 3d": 36, "Al 3p": 33, "Hf 5d": 15, "the rest": 16}, "states_at_the_fermi_level_per_eV_per_atom_of_its_element": {"Hf 5d": 0.94, "Mn 3d": 1.11, "Al 3p": 0.21}}, "ground_state": {"method": "r²SCAN", "program": "our DFT code", "energy_above_hull_meV_per_atom": 60, "magnetic_order": "antiferromagnetic"}, "notes_on_the_results": {"notes": ["Within 1.5 eV of the Fermi level the density of states, per eV and atom and averaged over about 0.1 eV, is highest (0.62) at −1.40 eV. Within 1.5 eV of the Fermi level it is lowest (0.35) at +0.50 eV."]}, "run_times": {"this_property": ["Our DFT code, r²SCAN single point with density of states (52 atoms, 4×4×4 k-mesh, 448-point k-mesh for the density of states, spin-polarised): 7.2 min on 16 vCPUs (AMD EPYC)."]}}